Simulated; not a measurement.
{"series": "A free film of polar orthorhombic (Pca2₁) Hf0.5Zr0.5O2 with (110) faces, 8 layers of cations thick, at its crystal's own lattice, with n × (H2O taken up) on each face of the cell", "what_changes": "the number n", "about": "These values are gathered from the members' own records, and the series may have further members that aren't given here. A pair of members is compared in the methods that have both. The methods disagree on it if two put it in opposite orders, each by more than any stated margin, and it's otherwise too close to tell if one is within that margin. Signs are counted likewise. A percentage is null where the mean size is within the margin. Agreement between methods doesn't show that they're right.", "quantities": [{"quantity": "the mean surface energy of its two faces, against free H2O at 0 K, in J/m²", "methods_and_checks": ["Single points, in VASP unless another code is named, on r²SCAN+rVV10 structures that the learned potential PET-MAD searched, at 0 K with static nuclei. One-shot HSE06 is HSE06's energy and levels on r²SCAN+rVV10's orbitals, without self-consistency. r²SCAN+rVV10's adsorption energies of water, with no vibrations, against 10 heats measured on oxides' powders: 39% off on average (our mark is 25%), and 10 are too large in size; the changes between them are 59% off (mark 50%), and 26 of 33 go the right way. This missed our marks. r²SCAN+rVV10's adsorption energies of water and ammonia, with no vibrations, against 6 from thermal desorption off single faces of TiO2 and MgO: 24% off on average (our mark is 25%), and 5 are too large in size; the changes between them are 40% off (mark 50%), and 6 of 6 go the right way. This met our marks. r²SCAN+rVV10's surface energies with water, against 7 measured on powders: 62% off on average (our mark is 25%), and 0 are too large in size; the changes between them are 92% off (mark 50%), and 13 of 17 go the right way. This missed our marks. A search with twice the effort, from another seed, found a lower form, by over 0.02 J/m², in 3 of 34 films with an ending or moved ions that keep their phase. The largest gain was 0.09 J/m², or 8% of their mean surface energy. The records give the forms so found, but a film with no such start may have missed as much."], "members": [{"member": "n = 1", "r²SCAN+rVV10": 0.984, "r²SCAN": 0.791, "PBEsol": 0.73, "LDA": 0.796, "one-shot HSE06": 0.703}, {"member": "n = 2", "r²SCAN+rVV10": 0.211, "r²SCAN": 0.082, "PBEsol": 0.074, "LDA": -0.02, "one-shot HSE06": 0.077}, {"member": "n = 3", "r²SCAN+rVV10": -0.318, "r²SCAN": -0.369, "PBEsol": -0.414, "LDA": -0.722, "one-shot HSE06": -0.268}, {"member": "n = 4", "note": "Some of its molecules are on no cation, and its levels depend on how those are turned, so they aren't compared.", "r²SCAN+rVV10": -0.683, "r²SCAN": -0.673, "PBEsol": -0.731, "LDA": -1.179, "one-shot HSE06": -0.495}, {"member": "n = 5", "note": "Some of its molecules are on no cation, and its levels depend on how those are turned, so they aren't compared.", "r²SCAN+rVV10": -0.956, "r²SCAN": -0.907, "PBEsol": -1.016, "LDA": -1.611, "one-shot HSE06": -0.693}], "agreement": {"margin": 0.02, "all methods": {"on_each_member's_sign": {"agree": 4, "disagree": 0, "too_close_to_tell": 1}, "on_each_pair's_order": {"agree": 10, "disagree": 0}}, "r²SCAN against r²SCAN+rVV10": {"on_each_member's_sign": {"agree": 5, "disagree": 0}, "on_each_pair's_order": {"agree": 10, "disagree": 0}, "mean_difference": -0.0628, "mean_absolute_difference_as_percent_of_the_mean_size": 13.7, "mean_absolute_difference_in_changes_between_members_as_percent_of_their_mean_size": 13.0}, "PBEsol against r²SCAN+rVV10": {"on_each_member's_sign": {"agree": 5, "disagree": 0}, "on_each_pair's_order": {"agree": 10, "disagree": 0}, "mean_difference": -0.119, "mean_absolute_difference_as_percent_of_the_mean_size": 18.9, "mean_absolute_difference_in_changes_between_members_as_percent_of_their_mean_size": 10.2}, "LDA against r²SCAN+rVV10": {"on_each_member's_sign": {"agree": 4, "disagree": 0, "too_close_to_tell": 1}, "on_each_pair's_order": {"agree": 10, "disagree": 0}, "mean_difference": -0.395, "mean_absolute_difference_as_percent_of_the_mean_size": 62.6, "mean_absolute_difference_in_changes_between_members_as_percent_of_their_mean_size": 25.1}, "one-shot HSE06 against r²SCAN+rVV10": {"on_each_member's_sign": {"agree": 5, "disagree": 0}, "on_each_pair's_order": {"agree": 10, "disagree": 0}, "mean_difference": 0.0172, "mean_absolute_difference_as_percent_of_the_mean_size": 29.1, "mean_absolute_difference_in_changes_between_members_as_percent_of_their_mean_size": 29.5}}}, {"quantity": "the film's energy over the compound's usual crystal, against free H2O at 0 K, in meV per cation", "methods_and_checks": ["Single points, in VASP unless another code is named, on r²SCAN+rVV10 structures that the learned potential PET-MAD searched, at 0 K with static nuclei. One-shot HSE06 is HSE06's energy and levels on r²SCAN+rVV10's orbitals, without self-consistency. r²SCAN+rVV10's adsorption energies of water, with no vibrations, against 10 heats measured on oxides' powders: 39% off on average (our mark is 25%), and 10 are too large in size; the changes between them are 59% off (mark 50%), and 26 of 33 go the right way. This missed our marks. r²SCAN+rVV10's adsorption energies of water and ammonia, with no vibrations, against 6 from thermal desorption off single faces of TiO2 and MgO: 24% off on average (our mark is 25%), and 5 are too large in size; the changes between them are 40% off (mark 50%), and 6 of 6 go the right way. This met our marks. r²SCAN+rVV10's surface energies with water, against 7 measured on powders: 62% off on average (our mark is 25%), and 0 are too large in size; the changes between them are 92% off (mark 50%), and 13 of 17 go the right way. This missed our marks. A search with twice the effort, from another seed, found a lower form, by over 0.02 J/m², in 3 of 34 films with an ending or moved ions that keep their phase. The largest gain was 0.09 J/m², or 8% of their mean surface energy. The records give the forms so found, but a film with no such start may have missed as much."], "members": [{"member": "n = 1", "r²SCAN+rVV10": 321.8, "r²SCAN": 282.6, "PBEsol": 265.6, "LDA": 272.6, "one-shot HSE06": 268.8}, {"member": "n = 2", "r²SCAN+rVV10": 99.9, "r²SCAN": 78.8, "PBEsol": 77.2, "LDA": 38.2, "one-shot HSE06": 88.9}, {"member": "n = 3", "r²SCAN+rVV10": -52.0, "r²SCAN": -50.6, "PBEsol": -63.0, "LDA": -163.6, "one-shot HSE06": -10.1}, {"member": "n = 4", "note": "Some of its molecules are on no cation, and its levels depend on how those are turned, so they aren't compared.", "r²SCAN+rVV10": -156.8, "r²SCAN": -137.9, "PBEsol": -154.0, "LDA": -294.9, "one-shot HSE06": -75.5}, {"member": "n = 5", "note": "Some of its molecules are on no cation, and its levels depend on how those are turned, so they aren't compared.", "r²SCAN+rVV10": -235.3, "r²SCAN": -205.3, "PBEsol": -236.0, "LDA": -418.8, "one-shot HSE06": -132.2}], "agreement": {"margin": 3.0, "all methods": {"on_each_member's_sign": {"agree": 5, "disagree": 0}, "on_each_pair's_order": {"agree": 10, "disagree": 0}}, "r²SCAN against r²SCAN+rVV10": {"on_each_member's_sign": {"agree": 5, "disagree": 0}, "on_each_pair's_order": {"agree": 10, "disagree": 0}, "mean_difference": -2.0, "mean_absolute_difference_as_percent_of_the_mean_size": 12.8, "mean_absolute_difference_in_changes_between_members_as_percent_of_their_mean_size": 13.0}, "PBEsol against r²SCAN+rVV10": {"on_each_member's_sign": {"agree": 5, "disagree": 0}, "on_each_pair's_order": {"agree": 10, "disagree": 0}, "mean_difference": -17.6, "mean_absolute_difference_as_percent_of_the_mean_size": 10.8, "mean_absolute_difference_in_changes_between_members_as_percent_of_their_mean_size": 10.2}, "LDA against r²SCAN+rVV10": {"on_each_member's_sign": {"agree": 5, "disagree": 0}, "on_each_pair's_order": {"agree": 10, "disagree": 0}, "mean_difference": -109.0, "mean_absolute_difference_as_percent_of_the_mean_size": 62.8, "mean_absolute_difference_in_changes_between_members_as_percent_of_their_mean_size": 25.2}, "one-shot HSE06 against r²SCAN+rVV10": {"on_each_member's_sign": {"agree": 5, "disagree": 0}, "on_each_pair's_order": {"agree": 10, "disagree": 0}, "mean_difference": 32.5, "mean_absolute_difference_as_percent_of_the_mean_size": 33.5, "mean_absolute_difference_in_changes_between_members_as_percent_of_their_mean_size": 29.5}}}, {"quantity": "the film's gap, in eV", "methods_and_checks": ["Single points, in VASP unless another code is named, on r²SCAN+rVV10 structures that the learned potential PET-MAD searched, at 0 K with static nuclei. One-shot HSE06 is HSE06's energy and levels on r²SCAN+rVV10's orbitals, without self-consistency. The crystals' ionisation energies in HSE06, one-shot or self-consistent, against 9 from photoemission on oxides and GaN: 7% off on average (our mark is 10%), and 3 are too large in size; the changes between them are 71% off (mark 50%), and 24 of 27 go the right way. This missed our marks. A search with twice the effort, from another seed, found a lower form, by over 0.02 J/m², in 3 of 34 films with an ending or moved ions that keep their phase. The largest gain was 0.09 J/m², or 8% of their mean surface energy. The records give the forms so found, but a film with no such start may have missed as much. With hydrogen on the faces, the levels depend on which of several nearly tied arrangements is lowest. In 33 of our first 94 watered films with several forms, those within 0.1 eV of each other differed by over 0.5 eV in the vacuum's step, and by up to 1.9 eV, or 30% of an ionisation energy. One-shot gaps are wider than self-consistent ones by 10% in TiO2, 32% in CeO2, and within 5% of them in our other compounds that had both."], "members": [{"member": "n = 1", "r²SCAN+rVV10": 4.47, "one-shot HSE06": 5.72}, {"member": "n = 2", "r²SCAN+rVV10": 4.71, "one-shot HSE06": 5.95}, {"member": "n = 3", "r²SCAN+rVV10": 4.72, "one-shot HSE06": 5.96}, {"member": "n = 4", "note": "Some of its molecules are on no cation, and its levels depend on how those are turned, so they aren't compared."}, {"member": "n = 5", "note": "Some of its molecules are on no cation, and its levels depend on how those are turned, so they aren't compared."}], "agreement": {"margin": 0.05, "one-shot HSE06 against r²SCAN+rVV10": {"on_each_member's_sign": {"agree": 3, "disagree": 0}, "on_each_pair's_order": {"agree": 2, "disagree": 0, "too_close_to_tell": 1}, "mean_difference": 1.24, "mean_absolute_difference_as_percent_of_the_mean_size": 26.8, "mean_absolute_difference_in_changes_between_members_as_percent_of_their_mean_size": 4.0}}}, {"quantity": "the crystal's ionisation energy through the film's faces, as their mean, in eV", "methods_and_checks": ["Single points, in VASP unless another code is named, on r²SCAN+rVV10 structures that the learned potential PET-MAD searched, at 0 K with static nuclei. One-shot HSE06 is HSE06's energy and levels on r²SCAN+rVV10's orbitals, without self-consistency. The crystals' ionisation energies in HSE06, one-shot or self-consistent, against 9 from photoemission on oxides and GaN: 7% off on average (our mark is 10%), and 3 are too large in size; the changes between them are 71% off (mark 50%), and 24 of 27 go the right way. This missed our marks. A search with twice the effort, from another seed, found a lower form, by over 0.02 J/m², in 3 of 34 films with an ending or moved ions that keep their phase. The largest gain was 0.09 J/m², or 8% of their mean surface energy. The records give the forms so found, but a film with no such start may have missed as much. With hydrogen on the faces, the levels depend on which of several nearly tied arrangements is lowest. In 33 of our first 94 watered films with several forms, those within 0.1 eV of each other differed by over 0.5 eV in the vacuum's step, and by up to 1.9 eV, or 30% of an ionisation energy. One-shot gaps are wider than self-consistent ones by 10% in TiO2, 32% in CeO2, and within 5% of them in our other compounds that had both."], "members": [{"member": "n = 1", "r²SCAN+rVV10": 6.43, "one-shot HSE06": 7.18}, {"member": "n = 2", "r²SCAN+rVV10": 6.75, "one-shot HSE06": 7.5}, {"member": "n = 3", "r²SCAN+rVV10": 5.85, "one-shot HSE06": 6.6}, {"member": "n = 4", "note": "Some of its molecules are on no cation, and its levels depend on how those are turned, so they aren't compared."}, {"member": "n = 5", "note": "Some of its molecules are on no cation, and its levels depend on how those are turned, so they aren't compared."}], "agreement": {"margin": 0.05, "one-shot HSE06 against r²SCAN+rVV10": {"on_each_member's_sign": {"agree": 3, "disagree": 0}, "on_each_pair's_order": {"agree": 3, "disagree": 0}, "mean_difference": 0.75, "mean_absolute_difference_as_percent_of_the_mean_size": 11.8, "mean_absolute_difference_in_changes_between_members_as_percent_of_their_mean_size": 0.0}}}, {"quantity": "the energy of the change from the bare film, against free H2O at 0 K, in eV for each (H2O taken up)", "methods_and_checks": ["Single points, in VASP unless another code is named, on r²SCAN+rVV10 structures that the learned potential PET-MAD searched, at 0 K with static nuclei. One-shot HSE06 is HSE06's energy and levels on r²SCAN+rVV10's orbitals, without self-consistency. r²SCAN+rVV10's adsorption energies of water, with no vibrations, against 10 heats measured on oxides' powders: 39% off on average (our mark is 25%), and 10 are too large in size; the changes between them are 59% off (mark 50%), and 26 of 33 go the right way. This missed our marks. r²SCAN+rVV10's adsorption energies of water and ammonia, with no vibrations, against 6 from thermal desorption off single faces of TiO2 and MgO: 24% off on average (our mark is 25%), and 5 are too large in size; the changes between them are 40% off (mark 50%), and 6 of 6 go the right way. This met our marks. r²SCAN+rVV10's surface energies with water, against 7 measured on powders: 62% off on average (our mark is 25%), and 0 are too large in size; the changes between them are 92% off (mark 50%), and 13 of 17 go the right way. This missed our marks. A search with twice the effort, from another seed, found a lower form, by over 0.02 J/m², in 3 of 34 films with an ending or moved ions that keep their phase. The largest gain was 0.09 J/m², or 8% of their mean surface energy. The records give the forms so found, but a film with no such start may have missed as much."], "members": [{"member": "n = 1", "r²SCAN+rVV10": -2.25, "r²SCAN": -2.139, "PBEsol": -1.977, "LDA": -2.27, "one-shot HSE06": -2.042}, {"member": "n = 2", "r²SCAN+rVV10": -2.013, "r²SCAN": -1.885, "PBEsol": -1.742, "LDA": -2.072, "one-shot HSE06": -1.741}, {"member": "n = 3", "r²SCAN+rVV10": -1.747, "r²SCAN": -1.602, "PBEsol": -1.535, "LDA": -1.92, "one-shot HSE06": -1.424}, {"member": "n = 4", "note": "Some of its molecules are on no cation, and its levels depend on how those are turned, so they aren't compared.", "r²SCAN+rVV10": -1.52, "r²SCAN": -1.376, "PBEsol": -1.334, "LDA": -1.702, "one-shot HSE06": -1.199}, {"member": "n = 5", "note": "Some of its molecules are on no cation, and its levels depend on how those are turned, so they aren't compared.", "r²SCAN+rVV10": -1.341, "r²SCAN": -1.209, "PBEsol": -1.198, "LDA": -1.56, "one-shot HSE06": -1.05}], "agreement": {"margin": 0.03, "all methods": {"on_each_member's_sign": {"agree": 5, "disagree": 0}, "on_each_pair's_order": {"agree": 10, "disagree": 0}}, "r²SCAN against r²SCAN+rVV10": {"on_each_member's_sign": {"agree": 5, "disagree": 0}, "on_each_pair's_order": {"agree": 10, "disagree": 0}, "mean_difference": 0.132, "mean_absolute_difference_as_percent_of_the_mean_size": 7.4, "mean_absolute_difference_in_changes_between_members_as_percent_of_their_mean_size": 3.6}, "PBEsol against r²SCAN+rVV10": {"on_each_member's_sign": {"agree": 5, "disagree": 0}, "on_each_pair's_order": {"agree": 10, "disagree": 0}, "mean_difference": 0.217, "mean_absolute_difference_as_percent_of_the_mean_size": 12.2, "mean_absolute_difference_in_changes_between_members_as_percent_of_their_mean_size": 14.9}, "LDA against r²SCAN+rVV10": {"on_each_member's_sign": {"agree": 5, "disagree": 0}, "on_each_pair's_order": {"agree": 10, "disagree": 0}, "mean_difference": -0.131, "mean_absolute_difference_as_percent_of_the_mean_size": 7.4, "mean_absolute_difference_in_changes_between_members_as_percent_of_their_mean_size": 22.5}, "one-shot HSE06 against r²SCAN+rVV10": {"on_each_member's_sign": {"agree": 5, "disagree": 0}, "on_each_pair's_order": {"agree": 10, "disagree": 0}, "mean_difference": 0.283, "mean_absolute_difference_as_percent_of_the_mean_size": 16.0, "mean_absolute_difference_in_changes_between_members_as_percent_of_their_mean_size": 12.1}}}, {"quantity": "the mean surface stress, in N/m", "methods_and_checks": ["Single points, in VASP unless another code is named, on r²SCAN+rVV10 structures that the learned potential PET-MAD searched, at 0 K with static nuclei. One-shot HSE06 is HSE06's energy and levels on r²SCAN+rVV10's orbitals, without self-consistency. It hasn't been checked against measurements. A search with twice the effort, from another seed, found a lower form, by over 0.02 J/m², in 3 of 34 films with an ending or moved ions that keep their phase. The largest gain was 0.09 J/m², or 8% of their mean surface energy. The records give the forms so found, but a film with no such start may have missed as much."], "members": [{"member": "n = 1", "r²SCAN+rVV10": -0.43}, {"member": "n = 2", "r²SCAN+rVV10": -1.0}, {"member": "n = 3", "r²SCAN+rVV10": -0.63}, {"member": "n = 4", "note": "Some of its molecules are on no cation, and its levels depend on how those are turned, so they aren't compared.", "r²SCAN+rVV10": -0.47}, {"member": "n = 5", "note": "Some of its molecules are on no cation, and its levels depend on how those are turned, so they aren't compared.", "r²SCAN+rVV10": -1.17}]}, {"quantity": "the polar shift in the film's middle, as a percentage of the crystal's", "methods_and_checks": ["Single points, in VASP unless another code is named, on r²SCAN+rVV10 structures that the learned potential PET-MAD searched, at 0 K with static nuclei. One-shot HSE06 is HSE06's energy and levels on r²SCAN+rVV10's orbitals, without self-consistency. It hasn't been checked against measurements. A search with twice the effort, from another seed, found a lower form, by over 0.02 J/m², in 3 of 34 films with an ending or moved ions that keep their phase. The largest gain was 0.09 J/m², or 8% of their mean surface energy. The records give the forms so found, but a film with no such start may have missed as much. With hydrogen on the faces, the levels depend on which of several nearly tied arrangements is lowest. In 33 of our first 94 watered films with several forms, those within 0.1 eV of each other differed by over 0.5 eV in the vacuum's step, and by up to 1.9 eV, or 30% of an ionisation energy."], "members": [{"member": "n = 1", "r²SCAN+rVV10": 95.0}, {"member": "n = 2", "r²SCAN+rVV10": 95.0}, {"member": "n = 3", "r²SCAN+rVV10": 96.0}, {"member": "n = 4", "note": "Some of its molecules are on no cation, and its levels depend on how those are turned, so they aren't compared.", "r²SCAN+rVV10": 96.0}, {"member": "n = 5", "note": "Some of its molecules are on no cation, and its levels depend on how those are turned, so they aren't compared.", "r²SCAN+rVV10": 96.0}]}]}